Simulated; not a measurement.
{"material": "amorphous Be₀.₅Si₀.₅O₁.₀₉N₀.₂₇ on Ge", "family": "amorphous insulators on silicon, germanium and other cubic channels", "design": {"channel": "Ge", "host": "Si", "guest": "Be", "share": 0.5, "nitrogen": 0.2}, "what": "one periodic stack of amorphous Be₀.₅Si₀.₅O₁.₀₉N₀.₂₇ and Ge(001), with two interfaces", "formula": "Be35Ge88N22O88Si35", "method": "A stack is periodic, with two abrupt interfaces on Ge(001), and has no native oxide, interlayer, hydrogen or fixed charge. The insulator has just enough extra anions to take the electrons of the faces' cut bonds. The insulator was melted and quenched between the faces by the learned potential PET-MAD, with every mass set to 25 u, under restraints that keep the channel whole, its back bonds free of anions, the anions apart and the film unpolarised. Then r²SCAN relaxed it for up to about eight steps at one k-point, with the channel's inner planes held, and lined up the two sides by the potentials at their atoms. The insulator's edges are medians over 6 cells of the glass alone, which PET-MAD quenched and r²SCAN relaxed. They are from PBE0 with 1/ε∞ of exact exchange, in one snapshot of PET-MAD's zero-point and 300 K vibrations. The channel's edges are HSE06's at r²SCAN's lattice, with the valence edge raised as spin–orbit coupling raises r²SCAN's. The code is our DFT code, but for the channel's lattice and spin–orbit shift and the glass's ε∞, which are VASP's.", "check_against_measurements": {"summary": "This method failed its check, against internal photoemission from one group on 12 channels and photoemission from seven groups on silicon. Between channels, a change in the insulator's conduction edge over the channel's valence edge was 0.68 eV off (root mean square), where 0.5 was allowed and predicting no change gives 0.70. A change of insulator was 0.69 eV off for electrons, against 0.64, and 0.87 for holes, against 0.92. Without silica, both were about twice as far off as predicting no change. Against internal photoemission, the conduction edges of insulators other than silica lay 0.5 eV too low on silicon, on average, and 0.5 eV too high on germanium. Barriers for holes were 0.7 eV too high on average, and Al₂O₃'s and HfO₂'s on silicon 0.9 to 2.3 eV too high. Nine of the alloy channels weren't compared, SiGe among them. The channel's gap, which the barrier for electrons subtracts, is unchecked, as are the density, the permittivity and the bonds.", "properties": {}}, "caveats": ["The potential feels no long-range field, and it sets where the ions near the interface end up, and so the interface's dipole. Melting eight pairs again in r²SCAN moved their mean barriers by up to 0.7 eV, and the standard errors leave that out.", "A stack has a gap if r²SCAN gives it over 0.3 eV at its one k-point. The others are averaged in, and the mean is unsound if they are the majority.", "By our own rule, a cell is partly crystallised if its cations' strongest Bragg peak is over half a perfect crystal's. Glassy ones have 0.15 to 0.4 of it, and some lie between.", "The hybrid's gaps of these glasses can miss those of real films by about 2 eV either way. Silica's is 9.9 eV against a measured 8.9 (Afanas'ev and Stesmans, 2000)."], "this_stack": {"electron_barrier_ev": 3.869, "hole_barrier_ev": 2.908, "r2scan_gap_at_one_k_point_ev": 0.453}, "mean_of_all_stacks": {"electron_barrier_ev": null, "hole_barrier_ev": null, "percent_with_a_gap": 30.0}, "partly_crystallised": false, "strongest_bragg_peak_of_the_cations": 0.226, "mean_atom_of_the_channel_faces": {"bonds_to_insulator_anions": 1.938, "bonds_to_insulator_cations": 0.188, "bonds_along_the_face": 0.125, "share_with_under_four_bonds": 0.0}, "largest_force_left_ev_angstrom": 0.099, "quench_ps": 15.0, "structure_from_learned_potential": {"lattice_angstrom": [[11.361, 0.0, 0.0], [0.0, 11.361, 0.0], [0.0, 0.0, 32.032]], "sites_fractional": [["Ge", 0.0301, 0.0213, 0.4438], ["Ge", 0.2231, 0.2446, 0.4339], ["Ge", 0.9125, 0.4514, 0.4515], ["Ge", 0.2467, 0.7648, 0.4349], ["Ge", 0.446, 0.9764, 0.444], ["Ge", 0.7817, 0.2802, 0.439], ["Ge", 0.5064, 0.5268, 0.4431], ["Ge", 0.7201, 0.7453, 0.45], ["Ge", 0.1022, 0.3953, 0.4011], ["Ge", 0.3658, 0.1259, 0.3959], ["Ge", 0.1192, 0.8827, 0.3933], ["Ge", 0.3692, 0.6264, 0.3962], ["Ge", 0.617, 0.3748, 0.4019], ["Ge", 0.8779, 0.1247, 0.3997], ["Ge", 0.6128, 0.8834, 0.4037], ["Ge", 0.8698, 0.63, 0.4049], ["Ge", 0.0015, 0.2514, 0.3546], ["Ge", 0.2486, 0.0013, 0.3514], ["Ge", 0.994, 0.7464, 0.3559], ["Ge", 0.2447, 0.4962, 0.3551], ["Ge", 0.5002, 0.249, 0.3556], ["Ge", 0.7479, 0.999, 0.3577], ["Ge", 0.5012, 0.7516, 0.3554], ["Ge", 0.7473, 0.502, 0.357], ["Ge", 0.125, 0.125, 0.3103], ["Ge", 0.375, 0.375, 0.3103], ["Ge", 0.125, 0.625, 0.3103], ["Ge", 0.375, 0.875, 0.3103], ["Ge", 0.625, 0.125, 0.3103], ["Ge", 0.875, 0.375, 0.3103], ["Ge", 0.625, 0.625, 0.3103], ["Ge", 0.875, 0.875, 0.3103], ["Ge", 0.0, 0.0, 0.266], ["Ge", 0.25, 0.25, 0.266], ["Ge", 0.0, 0.5, 0.266], ["Ge", 0.25, 0.75, 0.266], ["Ge", 0.5, 0.0, 0.266], ["Ge", 0.75, 0.25, 0.266], ["Ge", 0.5, 0.5, 0.266], ["Ge", 0.75, 0.75, 0.266], ["Ge", 0.125, 0.375, 0.2217], ["Ge", 0.375, 0.125, 0.2217], ["Ge", 0.125, 0.875, 0.2217], ["Ge", 0.375, 0.625, 0.2217], ["Ge", 0.625, 0.375, 0.2217], ["Ge", 0.875, 0.125, 0.2217], ["Ge", 0.625, 0.875, 0.2217], ["Ge", 0.875, 0.625, 0.2217], ["Ge", 0.0, 0.25, 0.1773], ["Ge", 0.25, 0.0, 0.1773], ["Ge", 0.0, 0.75, 0.1773], ["Ge", 0.25, 0.5, 0.1773], ["Ge", 0.5, 0.25, 0.1773], ["Ge", 0.75, 0.0, 0.1773], ["Ge", 0.5, 0.75, 0.1773], ["Ge", 0.75, 0.5, 0.1773], ["Ge", 0.125, 0.125, 0.133], ["Ge", 0.375, 0.375, 0.133], ["Ge", 0.125, 0.625, 0.133], ["Ge", 0.375, 0.875, 0.133], ["Ge", 0.625, 0.125, 0.133], ["Ge", 0.875, 0.375, 0.133], ["Ge", 0.625, 0.625, 0.133], ["Ge", 0.875, 0.875, 0.133], ["Ge", 0.0067, 0.9977, 0.0875], ["Ge", 0.2519, 0.2499, 0.0846], ["Ge", 0.0029, 0.5017, 0.0885], ["Ge", 0.2535, 0.7467, 0.0878], ["Ge", 0.5008, 0.9985, 0.089], ["Ge", 0.7664, 0.2369, 0.0924], ["Ge", 0.5067, 0.4947, 0.0884], ["Ge", 0.7541, 0.7475, 0.0864], ["Ge", 0.1268, 0.386, 0.0416], ["Ge", 0.3814, 0.1179, 0.0414], ["Ge", 0.1316, 0.8767, 0.0423], ["Ge", 0.3842, 0.6225, 0.0444], ["Ge", 0.6417, 0.3583, 0.0525], ["Ge", 0.8988, 0.1353, 0.0435], ["Ge", 0.6339, 0.8835, 0.0446], ["Ge", 0.8933, 0.6327, 0.041], ["Ge", 0.0101, 0.2682, 0.9926], ["Ge", 0.2746, 0.9737, 0.9952], ["Ge", 0.0357, 0.7418, 0.9907], ["Ge", 0.2392, 0.5281, 0.9975], ["Ge", 0.5413, 0.2229, 0.0062], ["Ge", 0.7584, 0.0227, 0.0031], ["Ge", 0.4899, 0.7732, 0.0023], ["Ge", 0.7762, 0.4756, 0.0103], ["O", 0.785, 0.3334, 0.6412], ["O", 0.7081, 0.2819, 0.8363], ["Si", 0.1431, 0.7571, 0.8141], ["O", 0.9476, 0.0079, 0.799], ["Be", 0.4897, 0.5264, 0.8653], ["Si", 0.3008, 0.4031, 0.8375], ["Be", 0.3666, 0.5534, 0.5546], ["N", 0.3926, 0.9608, 0.5728], ["Si", 0.834, 0.5901, 0.8769], ["O", 0.1384, 0.7233, 0.4687], ["O", 0.4242, 0.7354, 0.7215], ["Si", 0.9025, 0.2934, 0.5213], ["O", 0.8595, 0.3566, 0.5619], ["Si", 0.5096, 0.992, 0.5396], ["O", 0.3944, 0.8683, 0.8748], ["N", 0.2473, 0.0074, 0.7251], ["Be", 0.7068, 0.2228, 0.8782], ["Si", 0.3551, 0.7266, 0.8698], ["Be", 0.3203, 0.3338, 0.5844], ["Si", 0.1264, 0.113, 0.9224], ["O", 0.3512, 0.8611, 0.4597], ["Si", 0.3475, 0.1852, 0.8776], ["O", 0.7896, 0.2441, 0.4928], ["O", 0.2245, 0.2152, 0.6906], ["Be", 0.6718, 0.4081, 0.8204], ["Si", 0.715, 0.8233, 0.5489], ["Si", 0.1984, 0.5246, 0.767], ["N", 0.8292, 0.9358, 0.6371], ["O", 0.6583, 0.5588, 0.5512], ["O", 0.6269, 0.1099, 0.769], ["N", 0.6386, 0.1177, 0.9793], ["Be", 0.2831, 0.5098, 0.6325], ["Be", 0.7747, 0.2752, 0.795], ["Si", 0.6574, 0.0416, 0.9331], ["N", 0.7927, 0.9797, 0.9474], ["N", 0.1689, 0.8105, 0.5876], ["Si", 0.8464, 0.0097, 0.5908], ["Be", 0.3737, 0.5363, 0.9192], ["Si", 0.9078, 0.8845, 0.8193], ["O", 0.2018, 0.5049, 0.4771], ["Si", 0.5152, 0.2137, 0.5862], ["Be", 0.1336, 0.612, 0.4952], ["O", 0.4153, 0.9849, 0.7902], ["N", 0.0621, 0.9163, 0.662], ["N", 0.5741, 0.9038, 0.6473], ["N", 0.7164, 0.7551, 0.5975], ["O", 0.2563, 0.5652, 0.7238], ["O", 0.0007, 0.0562, 0.9053], ["O", 0.8323, 0.45, 0.8893], ["O", 0.4084, 0.7718, 0.6107], ["O", 0.4547, 0.5484, 0.5892], ["Be", 0.4364, 0.8981, 0.9254], ["Be", 0.8591, 0.4013, 0.6048], ["O", 0.8131, 0.5047, 0.4918], ["N", 0.1725, 0.6676, 0.9769], ["O", 0.53, 0.1879, 0.6349], ["N", 0.6059, 0.915, 0.8309], ["Si", 0.159, 0.6625, 0.573], ["O", 0.6032, 0.7054, 0.7806], ["O", 0.3543, 0.4833, 0.8739], ["O", 0.5759, 0.4954, 0.8294], ["O", 0.8255, 0.183, 0.7633], ["Be", 0.3513, 0.045, 0.6919], ["Si", 0.713, 0.8388, 0.6425], ["O", 0.5796, 0.8945, 0.7395], ["Be", 0.0344, 0.395, 0.7162], ["Si", 0.1836, 0.1416, 0.7309], ["O", 0.2121, 0.136, 0.8816], ["O", 0.5192, 0.5344, 0.9134], ["O", 0.7485, 0.788, 0.692], ["O", 0.4606, 0.6654, 0.8453], ["Si", 0.8377, 0.8372, 0.7296], ["O", 0.3117, 0.4831, 0.7956], ["O", 0.3336, 0.9576, 0.6542], ["O", 0.3654, 0.5985, 0.659], ["O", 0.8436, 0.5952, 0.7464], ["O", 0.681, 0.0887, 0.8851], ["O", 0.191, 0.0739, 0.5451], ["O", 0.5742, 0.1058, 0.5595], ["O", 0.8818, 0.3742, 0.9754], ["Si", 0.0799, 0.9043, 0.6088], ["O", 0.3034, 0.2917, 0.4782], ["O", 0.9682, 0.7764, 0.7253], ["Si", 0.1183, 0.3051, 0.7955], ["Be", 0.2827, 0.9464, 0.7685], ["Si", 0.6304, 0.6009, 0.9349], ["N", 0.099, 0.2311, 0.9514], ["N", 0.1638, 0.5723, 0.6152], ["Be", 0.5741, 0.471, 0.5847], ["Be", 0.2815, 0.7379, 0.9548], ["N", 0.7631, 0.7388, 0.5076], ["O", 0.0131, 0.9779, 0.4962], ["Be", 0.6597, 0.8259, 0.7967], ["O", 0.9831, 0.1813, 0.5337], ["Be", 0.7022, 0.9775, 0.8575], ["O", 0.9276, 0.5028, 0.6226], ["Be", 0.7029, 0.4408, 0.6577], ["Be", 0.5655, 0.1467, 0.676], ["O", 0.0258, 0.6262, 0.6813], ["Be", 0.3145, 0.8034, 0.5733], ["O", 0.4731, 0.3446, 0.9847], ["Si", 0.5233, 0.0249, 0.7558], ["O", 0.7487, 0.4016, 0.7791], ["Be", 0.4356, 0.6437, 0.621], ["O", 0.0977, 0.4079, 0.6722], ["Be", 0.0711, 0.7648, 0.688], ["O", 0.7307, 0.2725, 0.9209], ["Si", 0.0506, 0.5246, 0.6441], ["Si", 0.9292, 0.995, 0.6717], ["O", 0.9914, 0.368, 0.4897], ["O", 0.5543, 0.9478, 0.9277], ["O", 0.6865, 0.4642, 0.7034], ["Si", 0.4386, 0.908, 0.6221], ["Be", 0.2087, 0.3249, 0.6636], ["O", 0.7868, 0.1367, 0.6019], ["O", 0.4374, 0.0796, 0.8644], ["O", 0.2908, 0.3736, 0.6294], ["Be", 0.2139, 0.913, 0.685], ["Si", 0.3012, 0.4238, 0.4966], ["O", 0.1382, 0.1289, 0.4544], ["Be", 0.9464, 0.6417, 0.7196], ["O", 0.1633, 0.3639, 0.8391], ["O", 0.9571, 0.6326, 0.8943], ["O", 0.307, 0.4614, 0.9528], ["O", 0.5831, 0.8707, 0.5364], ["Be", 0.5534, 0.6211, 0.8128], ["O", 0.924, 0.1376, 0.6643], ["Si", 0.907, 0.952, 0.9139], ["Si", 0.0547, 0.0604, 0.536], ["Be", 0.3082, 0.0832, 0.5652], ["O", 0.8659, 0.9741, 0.7178], ["Si", 0.7975, 0.1947, 0.6486], ["O", 0.9981, 0.2332, 0.8065], ["Si", 0.4701, 0.9605, 0.8406], ["Si", 0.713, 0.5931, 0.5073], ["O", 0.3681, 0.2048, 0.5761], ["O", 0.3837, 0.2401, 0.9212], ["O", 0.3461, 0.6779, 0.9178], ["O", 0.4759, 0.0371, 0.4928], ["Be", 0.5341, 0.7604, 0.7442], ["N", 0.8062, 0.8194, 0.7831], ["O", 0.9834, 0.8356, 0.9251], ["N", 0.6196, 0.6207, 0.4646], ["O", 0.0395, 0.126, 0.7345], ["N", 0.106, 0.4114, 0.7592], ["O", 0.7858, 0.9481, 0.5514], ["O", 0.1281, 0.6393, 0.7853], ["O", 0.2183, 0.8563, 0.7916], ["O", 0.2956, 0.6708, 0.551], ["O", 0.8102, 0.6068, 0.8284], ["Si", 0.7899, 0.3928, 0.9327], ["N", 0.4827, 0.0676, 0.7072], ["Be", 0.6961, 0.6158, 0.5947], ["O", 0.9036, 0.3906, 0.7167], ["O", 0.5526, 0.3421, 0.5734], ["O", 0.2124, 0.7724, 0.6918], ["Be", 0.3817, 0.3404, 0.9513], ["Si", 0.9544, 0.1306, 0.7747], ["O", 0.0718, 0.6214, 0.5373], ["Be", 0.809, 0.6661, 0.7876], ["O", 0.6573, 0.5173, 0.6233], ["O", 0.2108, 0.2048, 0.7763], ["O", 0.432, 0.4858, 0.4898], ["N", 0.0166, 0.8016, 0.8369], ["Be", 0.7215, 0.1392, 0.7364], ["Si", 0.3165, 0.6722, 0.6992], ["O", 0.718, 0.6537, 0.8995], ["O", 0.5827, 0.7033, 0.9651], ["O", 0.3017, 0.4266, 0.5478], ["Si", 0.7933, 0.4587, 0.7349], ["Be", 0.0009, 0.7522, 0.8856], ["O", 0.2241, 0.7121, 0.8535], ["N", 0.71, 0.4963, 0.9598], ["O", 0.1981, 0.0089, 0.9486], ["O", 0.3703, 0.279, 0.8397], ["N", 0.3675, 0.8519, 0.9697], ["O", 0.8361, 0.9279, 0.8648], ["Be", 0.5471, 0.9423, 0.6933], ["O", 0.7037, 0.1579, 0.6876], ["N", 0.9961, 0.9982, 0.5816]]}, "structure_after_r2scan": {"lattice_angstrom": [[11.361, 0.0, 0.0], [0.0, 11.361, 0.0], [0.0, 0.0, 32.032]], "sites_fractional": [["Ge", 0.0255, 0.015, 0.4443], ["Ge", 0.2204, 0.2399, 0.4371], ["Ge", 0.905, 0.4498, 0.4529], ["Ge", 0.2462, 0.7614, 0.4351], ["Ge", 0.4449, 0.9739, 0.4454], ["Ge", 0.7786, 0.2788, 0.4391], ["Ge", 0.5075, 0.5205, 0.4424], ["Ge", 0.7134, 0.7445, 0.4521], ["Ge", 0.1084, 0.3912, 0.4005], ["Ge", 0.3665, 0.1258, 0.3968], ["Ge", 0.119, 0.8802, 0.3942], ["Ge", 0.3695, 0.6236, 0.3974], ["Ge", 0.6172, 0.3726, 0.4013], ["Ge", 0.8761, 0.1228, 0.4009], ["Ge", 0.6124, 0.8829, 0.4029], ["Ge", 0.8685, 0.6307, 0.4043], ["Ge", 0.0002, 0.2507, 0.3555], ["Ge", 0.2473, 0.0011, 0.3526], ["Ge", 0.9942, 0.746, 0.3553], ["Ge", 0.2456, 0.4968, 0.3547], ["Ge", 0.4994, 0.2487, 0.3552], ["Ge", 0.7485, 0.9994, 0.3571], ["Ge", 0.4993, 0.7491, 0.3559], ["Ge", 0.7475, 0.5009, 0.3571], ["Ge", 0.125, 0.125, 0.3103], ["Ge", 0.375, 0.375, 0.3103], ["Ge", 0.125, 0.625, 0.3103], ["Ge", 0.375, 0.875, 0.3103], ["Ge", 0.625, 0.125, 0.3103], ["Ge", 0.875, 0.375, 0.3103], ["Ge", 0.625, 0.625, 0.3103], ["Ge", 0.875, 0.875, 0.3103], ["Ge", 0.0, 0.0, 0.266], ["Ge", 0.25, 0.25, 0.266], ["Ge", 0.0, 0.5, 0.266], ["Ge", 0.25, 0.75, 0.266], ["Ge", 0.5, 0.0, 0.266], ["Ge", 0.75, 0.25, 0.266], ["Ge", 0.5, 0.5, 0.266], ["Ge", 0.75, 0.75, 0.266], ["Ge", 0.125, 0.375, 0.2217], ["Ge", 0.375, 0.125, 0.2217], ["Ge", 0.125, 0.875, 0.2217], ["Ge", 0.375, 0.625, 0.2217], ["Ge", 0.625, 0.375, 0.2217], ["Ge", 0.875, 0.125, 0.2217], ["Ge", 0.625, 0.875, 0.2217], ["Ge", 0.875, 0.625, 0.2217], ["Ge", 0.0, 0.25, 0.1773], ["Ge", 0.25, 0.0, 0.1773], ["Ge", 0.0, 0.75, 0.1773], ["Ge", 0.25, 0.5, 0.1773], ["Ge", 0.5, 0.25, 0.1773], ["Ge", 0.75, 0.0, 0.1773], ["Ge", 0.5, 0.75, 0.1773], ["Ge", 0.75, 0.5, 0.1773], ["Ge", 0.125, 0.125, 0.133], ["Ge", 0.375, 0.375, 0.133], ["Ge", 0.125, 0.625, 0.133], ["Ge", 0.375, 0.875, 0.133], ["Ge", 0.625, 0.125, 0.133], ["Ge", 0.875, 0.375, 0.133], ["Ge", 0.625, 0.625, 0.133], ["Ge", 0.875, 0.875, 0.133], ["Ge", 0.0037, 0.9992, 0.0879], ["Ge", 0.2503, 0.2496, 0.0856], ["Ge", 0.0007, 0.5041, 0.0882], ["Ge", 0.2504, 0.7466, 0.0877], ["Ge", 0.4985, 0.9996, 0.0893], ["Ge", 0.7636, 0.2391, 0.0928], ["Ge", 0.5045, 0.4955, 0.0888], ["Ge", 0.7516, 0.749, 0.0868], ["Ge", 0.1226, 0.3832, 0.0424], ["Ge", 0.3779, 0.1188, 0.0415], ["Ge", 0.1274, 0.8773, 0.0425], ["Ge", 0.3785, 0.6199, 0.044], ["Ge", 0.637, 0.3581, 0.0525], ["Ge", 0.8929, 0.1346, 0.0436], ["Ge", 0.6279, 0.8813, 0.0449], ["Ge", 0.8856, 0.633, 0.0397], ["Ge", 0.0065, 0.2649, 0.9942], ["Ge", 0.2709, 0.9712, 0.9961], ["Ge", 0.0297, 0.7447, 0.9904], ["Ge", 0.2291, 0.5268, 0.9983], ["Ge", 0.5353, 0.225, 0.0062], ["Ge", 0.7493, 0.0224, 0.0052], ["Ge", 0.486, 0.7689, 0.003], ["Ge", 0.7716, 0.4725, 0.0105], ["O", 0.7748, 0.3311, 0.6425], ["O", 0.7025, 0.2792, 0.8386], ["Si", 0.1326, 0.7538, 0.8173], ["O", 0.9308, 0.0054, 0.8029], ["Be", 0.4797, 0.5194, 0.8669], ["Si", 0.2889, 0.397, 0.8394], ["Be", 0.3551, 0.5542, 0.5593], ["N", 0.3836, 0.957, 0.5747], ["Si", 0.8289, 0.5844, 0.8788], ["O", 0.1375, 0.7194, 0.4687], ["O", 0.4127, 0.7385, 0.722], ["Si", 0.9001, 0.29, 0.5218], ["O", 0.8617, 0.3504, 0.5634], ["Si", 0.4997, 0.9884, 0.5415], ["O", 0.3864, 0.8626, 0.8769], ["N", 0.2374, 0.0046, 0.7269], ["Be", 0.7059, 0.2159, 0.8799], ["Si", 0.3454, 0.7218, 0.8721], ["Be", 0.313, 0.3324, 0.5864], ["Si", 0.1186, 0.1055, 0.9236], ["O", 0.3514, 0.8575, 0.4593], ["Si", 0.3352, 0.1779, 0.8787], ["O", 0.7854, 0.2456, 0.4932], ["O", 0.2047, 0.2144, 0.6924], ["Be", 0.6628, 0.4033, 0.8215], ["Si", 0.7059, 0.8217, 0.5507], ["Si", 0.1857, 0.5217, 0.7699], ["N", 0.8192, 0.9336, 0.6388], ["O", 0.6527, 0.5544, 0.5524], ["O", 0.6165, 0.1076, 0.7716], ["N", 0.6306, 0.1162, 0.9802], ["Be", 0.2654, 0.5072, 0.6354], ["Be", 0.7696, 0.2731, 0.7972], ["Si", 0.6493, 0.0373, 0.9349], ["N", 0.7838, 0.9746, 0.95], ["N", 0.155, 0.8083, 0.5889], ["Si", 0.8357, 0.0084, 0.5927], ["Be", 0.3644, 0.5308, 0.9208], ["Si", 0.8964, 0.8792, 0.8223], ["O", 0.21, 0.5058, 0.4784], ["Si", 0.5034, 0.209, 0.5888], ["Be", 0.1352, 0.6095, 0.4959], ["O", 0.4055, 0.9784, 0.7922], ["N", 0.0507, 0.916, 0.6637], ["N", 0.564, 0.8985, 0.6497], ["N", 0.7078, 0.7527, 0.599], ["O", 0.2437, 0.5688, 0.7276], ["O", 0.9937, 0.0444, 0.9077], ["O", 0.8308, 0.4444, 0.8908], ["O", 0.3952, 0.7696, 0.6135], ["O", 0.4485, 0.5508, 0.5918], ["Be", 0.4294, 0.8934, 0.9267], ["Be", 0.8493, 0.3981, 0.6059], ["O", 0.8073, 0.5034, 0.4927], ["N", 0.1632, 0.6661, 0.9771], ["O", 0.5161, 0.1785, 0.6371], ["N", 0.5966, 0.9084, 0.8327], ["Si", 0.1464, 0.661, 0.5737], ["O", 0.5897, 0.699, 0.7821], ["O", 0.3447, 0.4753, 0.8759], ["O", 0.5666, 0.49, 0.8311], ["O", 0.8151, 0.1798, 0.765], ["Be", 0.3438, 0.0379, 0.6945], ["Si", 0.7036, 0.8359, 0.6442], ["O", 0.5741, 0.8888, 0.7434], ["Be", 0.0243, 0.3928, 0.7175], ["Si", 0.1711, 0.1373, 0.7326], ["O", 0.2, 0.1277, 0.8817], ["O", 0.5101, 0.5292, 0.9149], ["O", 0.74, 0.7839, 0.6937], ["O", 0.4472, 0.6581, 0.8467], ["Si", 0.8273, 0.8342, 0.7317], ["O", 0.2998, 0.4786, 0.798], ["O", 0.3229, 0.9559, 0.656], ["O", 0.3489, 0.5954, 0.6613], ["O", 0.8373, 0.5909, 0.748], ["O", 0.6724, 0.083, 0.8866], ["O", 0.1821, 0.0658, 0.547], ["O", 0.5632, 0.1033, 0.5613], ["O", 0.8795, 0.3723, 0.9773], ["Si", 0.0676, 0.903, 0.6106], ["O", 0.2909, 0.2834, 0.4832], ["O", 0.959, 0.7753, 0.7274], ["Si", 0.1057, 0.3017, 0.7971], ["Be", 0.2717, 0.9415, 0.7702], ["Si", 0.6234, 0.5927, 0.936], ["N", 0.0924, 0.2242, 0.9526], ["N", 0.1499, 0.5688, 0.6154], ["Be", 0.5633, 0.468, 0.5879], ["Be", 0.2753, 0.7352, 0.9566], ["N", 0.7554, 0.7373, 0.5092], ["O", 0.0093, 0.9697, 0.4966], ["Be", 0.6479, 0.8215, 0.7967], ["O", 0.9782, 0.1751, 0.5315], ["Be", 0.6919, 0.9686, 0.8603], ["O", 0.912, 0.5034, 0.624], ["Be", 0.6953, 0.4394, 0.6595], ["Be", 0.5551, 0.1389, 0.678], ["O", 0.0127, 0.6279, 0.6814], ["Be", 0.3025, 0.8011, 0.576], ["O", 0.4666, 0.343, 0.9827], ["Si", 0.5151, 0.0202, 0.7585], ["O", 0.7401, 0.398, 0.7805], ["Be", 0.4235, 0.6422, 0.6245], ["O", 0.0859, 0.4101, 0.6733], ["Be", 0.0595, 0.7652, 0.6892], ["O", 0.7411, 0.2603, 0.9224], ["Si", 0.0363, 0.5248, 0.6447], ["Si", 0.9176, 0.9934, 0.674], ["O", 0.9879, 0.3668, 0.49], ["O", 0.5482, 0.9416, 0.9296], ["O", 0.6777, 0.4633, 0.7051], ["Si", 0.4286, 0.9053, 0.6242], ["Be", 0.1942, 0.3229, 0.665], ["O", 0.7757, 0.1349, 0.604], ["O", 0.4268, 0.073, 0.8664], ["O", 0.278, 0.3715, 0.6309], ["Be", 0.2032, 0.9124, 0.6863], ["Si", 0.304, 0.4189, 0.4982], ["O", 0.1312, 0.1252, 0.4542], ["Be", 0.936, 0.6416, 0.7202], ["O", 0.1513, 0.3589, 0.8411], ["O", 0.9491, 0.6301, 0.898], ["O", 0.2953, 0.4567, 0.954], ["O", 0.5744, 0.8678, 0.537], ["Be", 0.5415, 0.6151, 0.8144], ["O", 0.9128, 0.1359, 0.6665], ["Si", 0.8977, 0.9439, 0.9174], ["Si", 0.0465, 0.0533, 0.5368], ["Be", 0.2984, 0.0793, 0.5674], ["O", 0.853, 0.9714, 0.7199], ["Si", 0.7864, 0.1925, 0.6507], ["O", 0.9856, 0.2297, 0.8084], ["Si", 0.4615, 0.9548, 0.8422], ["Si", 0.7067, 0.5913, 0.5087], ["O", 0.3567, 0.2019, 0.5781], ["O", 0.3676, 0.2318, 0.9229], ["O", 0.3395, 0.6729, 0.9201], ["O", 0.4678, 0.0353, 0.4944], ["Be", 0.5224, 0.7556, 0.746], ["N", 0.7973, 0.8132, 0.7853], ["O", 0.9766, 0.8275, 0.9316], ["N", 0.6153, 0.6187, 0.4652], ["O", 0.0277, 0.116, 0.7373], ["N", 0.094, 0.4088, 0.7611], ["O", 0.7747, 0.9475, 0.5533], ["O", 0.1154, 0.6338, 0.7901], ["O", 0.208, 0.8505, 0.7936], ["O", 0.2854, 0.6699, 0.5531], ["O", 0.8083, 0.6, 0.8301], ["Si", 0.7898, 0.3855, 0.9339], ["N", 0.4746, 0.0585, 0.7098], ["Be", 0.6865, 0.6131, 0.596], ["O", 0.8934, 0.3846, 0.718], ["O", 0.5399, 0.3389, 0.5775], ["O", 0.1999, 0.772, 0.6934], ["Be", 0.3682, 0.3348, 0.9519], ["Si", 0.9424, 0.1255, 0.7771], ["O", 0.0652, 0.6183, 0.5365], ["Be", 0.8078, 0.6608, 0.7897], ["O", 0.6488, 0.5154, 0.6251], ["O", 0.1977, 0.2012, 0.778], ["O", 0.4383, 0.4641, 0.4876], ["N", 0.0076, 0.8005, 0.8409], ["Be", 0.71, 0.1376, 0.7385], ["Si", 0.3031, 0.6725, 0.7015], ["O", 0.7106, 0.6457, 0.9006], ["O", 0.5809, 0.6953, 0.9674], ["O", 0.3022, 0.4263, 0.5493], ["Si", 0.785, 0.4552, 0.7364], ["Be", 0.996, 0.7478, 0.8891], ["O", 0.2125, 0.7113, 0.8576], ["N", 0.7033, 0.4858, 0.9599], ["O", 0.1942, 0.0027, 0.9492], ["O", 0.3585, 0.2726, 0.8411], ["N", 0.3625, 0.8479, 0.9712], ["O", 0.8256, 0.9167, 0.869], ["Be", 0.5381, 0.9332, 0.6962], ["O", 0.6923, 0.1553, 0.6895], ["N", 0.9851, 0.9965, 0.5828]]}, "definitions": "The barrier for holes is the channel's valence edge less the insulator's, and that for electrons is the insulator's conduction edge less the channel's. By our own rule, the glass's valence edge passes over one filled level for every 20 anions, which in oxides usually puts it 0.2 to 0.7 eV under the highest, and with nitrogen can put it further. Its conduction edge passes over up to as many empty levels that are spread over fewer than ten atoms.", "notes_on_the_results": {"why_null": "Most of this design's stacks have no gap, so charge can cross their interfaces and pin the line-up. The mean barriers are left null, as are those of each stack with no gap."}, "run_times": ["r²SCAN and HSE06 on the channel's crystal in our DFT code (8 atoms): 44 s on 16 vCPUs (Intel Xeon).", "melt, quench and vibrations of the glass with PET-MAD, 6 runs (132 atoms): 3,693 to 4,147 s each on 4 vCPUs (AMD EPYC).", "r²SCAN relaxation of the glass in our DFT code, 6 runs (132 atoms): 195 to 330 s each on 16 vCPUs (AMD EPYC, Intel Xeon).", "levels of the glass in our DFT code, once with HSE06 and twice with dielectric-dependent PBE0, 6 runs (132 atoms): 140 to 276 s each on 16 vCPUs (AMD EPYC, Intel Xeon).", "melt and quench of the insulator on the channel with PET-MAD, 10 runs (268 atoms): 1,279 to 1,551 s each on 16 vCPUs (AMD EPYC).", "r²SCAN relaxation of the stack in our DFT code, 10 runs (268 atoms): 266 to 785 s each on 16 vCPUs (AMD EPYC, Intel Xeon)."]}